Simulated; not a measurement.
{"formula": "CaNiF4", "space_group": "I4/mcm", "property": "relaxed structure and formation energy", "method": {"name": "r²SCAN+U (U = 2.4 eV on Ni)", "program": "dft", "known_error": "On oxides and halides with a U in our tests, it missed measured formation enthalpies by 0.03 eV per atom and volumes by 1% on average. Its competing phases and elements may have used any of our builds. Put on one zero, their energies agreed within 0.13 meV per atom in nine of ten, but about one magnetic run in fifty ended in another state."}, "notes": ["A learned potential took the relaxation's first steps, and DFT finished it. No distortion of lower symmetry was looked for, except any that an order of spins or orbitals brings, so the crystal may be unstable against one.", "The hull is built from a list of measured and predicted phases of these elements, in the same method. Most of those were relaxed by a learned potential and then loosely by DFT, which in a few left the potential's cell as it was.", "The energies of the metals with a U, and of O₂, F₂ and Cl₂, each have a shift that is fitted to measured formation enthalpies.", "In our tests on fluorides of Cr and Co, the method favoured the metal's higher valence by about 0.2 eV per metal atom, which bears on the energy above the hull.", "The formation energy is relative to fcc Ca, Ni's fitted energy and F₂'s fitted energy.", "In our tests on five chlorides and bromides, the gap in r²SCAN with a U was up to 1.5 eV too narrow. We have tested no fluoride, whose gap may be several eV too narrow.", "r²SCAN+U can choose the wrong magnetic order, or give one to a crystal that really has none."], "caution": "Some of these results are doubtful; see the notes after them.", "structure": {"cell": {"a": 5.331, "c": 10.442}, "sites": [["Ca", "4a", 0, 0, 0.25], ["Ni", "4d", 0, 0.5, 0], ["F", "16l", 0.1927, 0.6927, 0.1248]], "relaxed_in": "r²SCAN+U (U = 2.4 eV on Ni)", "before_relaxation": {"source": "a calculated one from the Materials Project", "space_group": "I4/mcm", "cell": {"a": 5.404, "c": 10.559}, "sites": [["Ca", "4a", 0, 0, 0.25], ["Ni", "4d", 0, 0.5, 0], ["F", "16l", 0.1896, 0.6896, 0.1259]]}}, "values": {"formation_energy_eV_per_atom": -3.196, "energy_above_hull_meV_per_atom": 87, "band_gap_eV": 3.85, "gap_is_direct": false, "least_direct_gap_eV": 4.22, "density_g_per_cm3": 3.91, "volume_Å3_per_atom": 12.37, "magnetic_order": "ferromagnetic", "kind_of_order_is_decided_in_this_method": false, "net_moment_μB_per_formula_unit": 2.0, "dimensions_of_bonding": 3, "is_polar": false, "nearest_neighbours_Å": {"Ni–F": 1.95, "Ca–F": 2.33}, "neighbours": {"Ca": "8 F at 2.33 Å", "Ni": "8 F (4 at 1.95 and 4 at 2.66 Å) [NiF₄ square, angles 84 to 96°]", "F": "2 Ni at 1.95 and 2.66 Å and 2 Ca at 2.33 Å"}, "shortest_distances_of_other_pairs_Å": {"Ca–Ni": 3.73, "Ca–Ca": 3.77, "Ni–Ni": 3.77}, "lowest_mixture_of_other_formulas": [{"formula": "CaF2", "space_group": "Fm-3m", "share_of_atoms": 0.5, "formation_energy_eV_per_atom": -4.259, "structure_is_from": "the Materials Project"}, {"formula": "NiF2", "space_group": "P4_2/mnm", "share_of_atoms": 0.5, "formation_energy_eV_per_atom": -2.309, "structure_is_from": "the Materials Project"}], "energy_above_that_mixture_meV_per_atom": 87}, "notes_on_the_results": {"notes": ["Another state ties with parallel spins, which are shown by convention.", "Through its 8 F, Ca shares edges with 4 Ca and 8 Ni. Through its 8 F, Ni shares edges with 8 Ca and 4 Ni.", "Another structure of this formula, one built by analogy with a form of BaNiF₄, in space group Cmc2_1, lies 19 meV per atom below the crystal. That structure has a formation energy of −3.215 eV per atom and 12.5 Å³ per atom, and is listed with 12 atoms in its primitive cell. On its own mesh of k-points, that structure's gap is 5.2 eV in r²SCAN+U (a full calculation may find another magnetic order, and a gap that differs by about 1 eV).", "The magnetic order is undecided, since the lowest states are too close to rank with confidence.", "The gap depends on the order: in r²SCAN+U and on the same k-points, another state, with opposed spins and no net moment, has a gap that is 0.20 eV wider.", "Occupations of the d shells' natural orbitals, out of 1 for each spin, with U = 2.4 eV on Ni: Ni, majority 1.00 × 4, 0.99 and minority 1.00 × 3, 0.13, 0.05.", "The electrons with a U may settle in several states, and this is the lowest that a search found in this cell.", "The band gap runs from the top of the valence bands at the zone-boundary point k = (0.5, 0.5, 0) in the majority spin to the bottom of the conduction bands at Γ in the other. The least direct gap within one spin lies at Γ. Here k is in the reciprocal axes of the conventional cell."]}, "run_times": {"relaxation_and_ground_state": ["The learned potential PET-OMat, first guess at the structure, which DFT may not use (12 atoms): 10 s on 4 vCPUs (AMD EPYC).", "r²SCAN+U single point, 20 runs: from 5 s (12 atoms, 75 k-points, light settings) to 27 s (12 atoms, 75 k-points, spin-polarised) on 4 vCPUs (Intel Xeon), summing to 4.9 min.", "r²SCAN+U single point, 2 runs (24 atoms, spin-polarised): 13 s (64 k-points, light settings) and 18 s (128 k-points) on 16 vCPUs (Intel Xeon).", "r²SCAN+U search for the lowest filling of the orbitals, 2 runs (12 atoms, 16 k-points, spin-polarised, light settings): 11 to 28 s each on 4 vCPUs (Intel Xeon).", "r²SCAN+U relaxation (12 atoms, 75 k-points, spin-polarised, 6 steps): 17 s on 4 vCPUs (Intel Xeon).", "r²SCAN+U single point with band energies (12 atoms, 256 k-points, bands at 62 k-points, spin-polarised): 15 s on 16 vCPUs (Intel Xeon).", "r²SCAN+U single point with band energies (12 atoms, 256 k-points, bands at 17 k-points, spin-polarised): 29 s on 4 vCPUs (Intel Xeon).", "Together these used 38 vCPU-minutes."]}}